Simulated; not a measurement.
{"formula": "LaCdB5O10", "space_group": "P2_1/c", "property": "spin–orbit splittings at the band edges", "method": {"name": "r²SCAN with spin–orbit coupling", "program": "dft", "known_error": "In our tests on 11 semiconductors with no atom heavier than tellurium, r²SCAN's split-off energies were typically 5% under the measured ones (in Carrier and Wei, arXiv:cond-mat/0403409), while its gaps are usually too narrow, and its spin splittings have had only one test against measurement (Sakano et al., arXiv:1205.3005)."}, "notes": ["The bands, and so the gap, were made self-consistent with spin–orbit coupling, with no atom moved.", "The crystal has an inversion, which with time reversal keeps every level twofold, so no band's spins are split.", "Coordinates of k are in the reciprocal axes of the conventional cell.", "The remaining notes are on the crystal's structure and ground state.", "The gap in r²SCAN is typically 20 to 30% too narrow, by our tests."], "values": {"r²SCAN_gap_without_the_coupling_eV": 5.24, "r²SCAN_gap_with_the_coupling_eV": 5.23, "valence_top_at": "zone-boundary point k = (0.5, 0.5, 0)", "conduction_bottom_at": "Γ", "valence_spin_splitting_meV": 0, "valence_spin_splitting_coefficient_α_eV_Å": 0, "conduction_spin_splitting_meV": 0, "conduction_spin_splitting_coefficient_α_eV_Å": 0}, "structure": {"cell": {"a": 8.786, "b": 7.904, "c": 12.904, "beta": 131.67}, "sites": [["La", "4e", 0.0435, 0.1772, 0.234], ["Cd", "4e", 0.485, 0.5903, 0.876], ["B", "4e", 0.0847, 0.6729, 0.6012], ["B", "4e", 0.1478, 0.6032, 0.9996], ["B", "4e", 0.2745, 0.0304, 0.0567], ["B", "4e", 0.3405, 0.5795, 0.257], ["B", "4e", 0.4755, 0.1747, 0.908], ["O", "4e", 0.0242, 0.7301, 0.9823], ["O", "4e", 0.0949, 0.1098, 0.9228], ["O", "4e", 0.1259, 0.5533, 0.8902], ["O", "4e", 0.1989, 0.7149, 0.2272], ["O", "4e", 0.2213, 0.5297, 0.6383], ["O", "4e", 0.2954, 0.535, 0.1282], ["O", "4e", 0.313, 0.0744, 0.8067], ["O", "4e", 0.3279, 0.6205, 0.5148], ["O", "4e", 0.4233, 0.1693, 0.4226], ["O", "4e", 0.4501, 0.1416, 0.1408]], "relaxed_in": "r²SCAN", "starting_structure": "a measured one from the Crystallography Open Database"}, "ground_state": {"method": "r²SCAN", "program": "dft", "energy_above_hull_meV_per_atom": 0, "magnetic_order": "none"}, "notes_on_the_results": {"notes": ["Without the coupling, neither edge is a threefold level that lies clear of the other bands, so no split-off energy is given."]}, "run_times": {"this_property": ["r²SCAN+SOC single point with band energies (68 atoms, 3×3×3 k-mesh, with a search for the band edges over many further k-points): 69 s on 16 vCPUs (AMD EPYC)."]}}